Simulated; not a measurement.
{"formula": "SrRh2Zn3", "space_group": "Cmcm", "property": "optical response and colour of a metal", "method": {"name": "r²SCAN", "program": "dft", "known_error": "In our tests on 21 metals, its reflectance near 633 nm missed the measured one by 4 percentage points in the median, but by 19 to 28 in copper, TiN and AuAl₂, and in an earlier test by 38 in VN."}, "notes": ["The spectrum is that of independent particles, without local fields or spin–orbit coupling. The free electrons' damping isn't calculated, but taken as 0.1 eV. The transitions between bands are smeared by 0.1 eV, and their lifetimes, which would smooth peaks and dips, are left out.", "A reflectance is a flat surface's at normal incidence, and the colour is that of its mirror reflection in daylight. They and ε are means over polarisations. The film is free-standing and has that mean ε, and the sunlight is AM1.5G. The sphere is far smaller than the wavelength, and a value for a range is a mean over photon energy.", "The lowest plasmon is taken as the first energy at which ε₁ rises through zero with an ε₂ under 2, or under 5 if that zero is sharp. The strongest peak of energy loss can lie far higher. Over 8 eV ε₁ often grazes zero, so the plasmon can be many eV wide, and another zero could have counted. Its energy hasn't been tested against measurement."], "caution": "The crystal's structure or ground state is in some doubt; see the notes after the results.", "structure": {"cell": {"a": 9.743, "b": 7.893, "c": 5.768}, "sites": [["Sr", "4c", 0, 0.1601, 0.25], ["Rh", "8e", 0.2912, 0, 0], ["Zn", "4c", 0, 0.5517, 0.25], ["Zn", "8g", 0.196, 0.7698, 0.25]], "relaxed_in": "r²SCAN", "starting_structure": "a calculated one from the Alexandria database"}, "values": {"unscreened_plasma_energy_of_free_electrons_eV": 3.22, "least_unscreened_plasma_energy_over_polarisations_eV": 2.75, "polarisation_of_plasmon_and_onset": "along b", "lowest_plasmon_eV": 12.11, "interband_onset_eV": null, "reflectance_percent": {"450 nm": 47, "550 nm": 55, "633 nm": 57, "650 nm": 57}, "permittivity_at_633_nm": {"ε1": -4.0, "ε2": 14}, "interband_ε2": {"0.5 eV": 67, "0.75 eV": 50, "1 eV": 29, "1.25 eV": 25, "1.5 eV": 20, "2 eV": 14, "3 eV": 8.0, "5 eV": 5.3}, "plasmonic_quality_−ε1/ε2_at_633_nm": 0.28, "colour_CIELAB": {"L*": 79, "a*": -2, "b*": 7, "C*": 7}, "sunlight_absorbed_by_an_opaque_piece_percent": 42, "daylight_through_a_10_nm_film_percent": 33, "width_of_hyperbolic_range_eV": 0.0, "absorption_of_a_small_sphere_in_water_um2_per_um3": {"400 to 700 nm": 24, "700 to 1350 nm": 5.6}, "mean_interband_ε2_from_800_to_2500_nm": 35}, "ground_state": {"method": "r²SCAN", "program": "dft", "energy_above_hull_meV_per_atom": 0, "magnetic_order": "none"}, "notes_on_the_results": {"notes": ["The free electrons' plasma energy is 3.22 eV (2.7 along a, 3.9 along b and 2.9 along c). The plasmon is given for light polarised along b, where the crystal conducts best. That polarisation's ε₁ first rises through zero at 4.42 eV, but with an ε₂ of 5.0 that is too damped to count as a plasmon. The lowest zero that is sharp, or has little loss, is the plasmon at 12.11 eV.", "For light polarised along b, the ε₂ of the transitions between bands is already over 1 at 0.3 eV, the lowest energy that is looked at, so no onset is given. A clear window, in which it stays under 1 just above the plasmon, is looked for only where the plasmon lies under 5 eV.", "At 633 nm, by axis, ε is 0.90 + 19i along a, −12 + 12i along b and −1.3 + 13i along c. Depending on the polarisation, it reflects 52% along a, 70% along b and 48% along c, a contrast of 21 points by the unrounded values.", "The absorption of a small sphere of it in water has no strong, clear peak between 0.5 and 5 eV, but rises to 75 μm² per μm³ by 5 eV. The sphere's plasmon needs ε₁ near −3.5 and a small ε₂.", "From 0.90 eV to 2.83 eV, ε₁ is negative for one polarisation and positive for another, and that is the widest of several such stretches. But to count as hyperbolic it has to be larger in size than ε₂ in both, and no such range is 0.05 eV wide. Within that stretch it comes nearest at 1.16 eV, where ε is 10 + 17i along a, −33 + 36i along b and −0.15 + 25i along c.", "The remaining notes are on the crystal's structure and ground state.", "Learned potentials relaxed some other structures of this formula and put them higher, and DFT didn't calculate them, so one may still be lower."]}, "run_times": {"this_property": ["r²SCAN single point with independent-particle optics (12 atoms, 288 k-points, 144-point k-mesh for the optics, 177 bands, k·p interpolation between the k-points): 2.0 min on 4 vCPUs (AMD EPYC)."]}}